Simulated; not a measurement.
{"material": "amorphous Be₀.₉Si₀.₁O₁.₁ on monolayer WS₂", "family": "amorphous insulators on monolayer channels", "design": {"channel": "WS2", "host": "Be", "guest": "Si", "share": 0.1, "nitrogen": 0}, "what": "one periodic stack of amorphous Be₀.₉Si₀.₁O₁.₁ and monolayer WS₂, with two interfaces", "formula": "Be68W12H8O88S24Si8", "method": "A stack is periodic, with one perfect trigonal prismatic sheet of 12 formula units between the two faces of a film of the insulator. The film was melted and quenched alone by the learned potential PET-MAD, with every mass set to 25 u, and four hydrogens on each face, which extra anions balance (two H₂O in an oxide). Restraints kept it within 21 Å, the anions apart, and each hydrogen on an anion near its face. That potential, with D3's dispersion, laid the sheet on the film and set the stack's height. Then r²SCAN+rVV10 relaxed its atoms for up to about eight steps at Γ, and r²SCAN at one other k-point lined up the sheet and the film's middle by the potentials at their atoms. The insulator's edges are medians over 6 cells of the glass alone, which PET-MAD quenched and r²SCAN relaxed. They are from PBE0 with 1/ε∞ of exact exchange, in one snapshot of PET-MAD's zero-point and 300 K vibrations. The sheet is cut from the 2H crystal, as r²SCAN+rVV10 relaxes that. Its edges are the free sheet's in HSE06, each moved as spin–orbit coupling moves r²SCAN's. The code is our DFT code, but for the crystal, the spin–orbit shifts and the glass's ε∞, which are VASP's.", "check_against_measurements": {"summary": "This method failed its check, against 20 barriers for holes by photoemission on MoS₂ and WS₂ of one or more layers. A change of insulator was 1.31 eV off (root mean square), where 0.5 was allowed and predicting no change gives 1.28. The values were 1.0 eV off, and the worst, one each of TiO₂ and ZnO, 2.5 eV. Three changes of channel on silica were 0.95 eV off, against 0.57. Six conduction edges by internal photoemission were from 0.4 eV too low to 1.4 eV too high. These figures are from before hydrogen was tethered to the anions in the melt. The channel's gap, which the barrier for electrons subtracts, is unchecked, as are the density, the permittivity and the bonds.", "properties": {}}, "caveats": ["The barriers rest on the dipoles of the film's faces, which the potential and the assumed amount of hydrogen set, and the standard errors leave that out. The potential feels no long-range field, and nothing keeps a film unpolarised. So a stack's barriers are for the film's middle, between faces whose own can differ by 2 eV. An insulator that is grown on a sheet may meet it quite differently, and its screening of the sheet's gap isn't included.", "A stack has a gap if r²SCAN gives it over 0.3 eV at its one k-point. The others are averaged in, and the mean is unsound if they are the majority.", "By our own rule, a cell is partly crystallised if its cations' strongest Bragg peak is over half a perfect crystal's. Glassy ones have 0.15 to 0.4 of it, and some lie between.", "The hybrid's gaps of these glasses can miss those of real films by about 2 eV either way. Silica's is 9.9 eV against a measured 8.9 (Afanas'ev and Stesmans, 2000).", "The quick quench leaves defects in some films, such as molecules of water, or silicon with under four anions."], "this_stack": {"electron_barrier_ev": 3.652, "hole_barrier_ev": 2.742, "r2scan_gap_at_one_k_point_ev": 1.943}, "mean_of_all_stacks": {"electron_barrier_ev": 3.267, "hole_barrier_ev": 3.126, "percent_with_a_gap": 100.0}, "partly_crystallised": false, "strongest_bragg_peak_of_the_cations": 0.15, "closest_pair_across_without_hydrogen": {"atoms": "S–O", "angstrom": 2.94}, "hydrogens_on_no_anion": 0, "oxygens_with_two_or_more_hydrogens": 1, "silicons_with_under_four_anions": 0, "quench_ps": 13.8, "structure_from_learned_potential": {"lattice_angstrom": [[10.97, 0.0, 0.0], [-5.485, 9.5, 0.0], [0.0, 0.0, 25.484]], "sites_fractional": [["W", 0.1816, 0.7054, 0.0576], ["S", 0.8472, 0.373, 0.9962], ["S", 0.847, 0.3729, 0.1188], ["W", 0.347, 0.0388, 0.0571], ["S", 0.0151, 0.7056, 0.997], ["S", 0.014, 0.7078, 0.1174], ["W", 0.1801, 0.2056, 0.0569], ["S", 0.8459, 0.8724, 0.9961], ["S", 0.8481, 0.8736, 0.119], ["W", 0.3464, 0.5389, 0.0574], ["S", 0.0128, 0.2051, 0.9958], ["S", 0.0138, 0.206, 0.1186], ["W", 0.5135, 0.8723, 0.0576], ["S", 0.1799, 0.5386, 0.996], ["S", 0.1792, 0.5384, 0.1189], ["W", 0.5133, 0.3728, 0.0573], ["S", 0.1802, 0.0389, 0.9956], ["S", 0.1803, 0.0393, 0.1182], ["W", 0.68, 0.7075, 0.0583], ["S", 0.3472, 0.3729, 0.9957], ["S", 0.3465, 0.3721, 0.1184], ["W", 0.8466, 0.0389, 0.0575], ["S", 0.5135, 0.7057, 0.9963], ["S", 0.5122, 0.7056, 0.1192], ["W", 0.6803, 0.2057, 0.0574], ["S", 0.347, 0.8716, 0.9961], ["S", 0.3466, 0.8728, 0.1188], ["W", 0.8467, 0.539, 0.0577], ["S", 0.5143, 0.2067, 0.996], ["S", 0.5134, 0.2062, 0.1183], ["W", 0.0134, 0.8738, 0.0569], ["S", 0.6809, 0.5431, 0.9974], ["S", 0.68, 0.539, 0.119], ["W", 0.0137, 0.3721, 0.0574], ["S", 0.6802, 0.0389, 0.9962], ["S", 0.6802, 0.0396, 0.1188], ["Si", 0.3632, 0.6625, 0.8067], ["Be", 0.0758, 0.0002, 0.5478], ["Be", 0.303, 0.2821, 0.8064], ["O", 0.6437, 0.682, 0.3208], ["O", 0.6393, 0.9366, 0.3273], ["Be", 0.5658, 0.7655, 0.3275], ["Be", 0.3332, 0.2282, 0.5825], ["O", 0.2105, 0.1117, 0.7815], ["Be", 0.058, 0.0151, 0.8033], ["Be", 0.1359, 0.7131, 0.6415], ["Be", 0.8468, 0.8946, 0.4638], ["Be", 0.2523, 0.194, 0.7224], ["Si", 0.9559, 0.766, 0.6189], ["Be", 0.0948, 0.8776, 0.4478], ["O", 0.0318, 0.3462, 0.8733], ["O", 0.4171, 0.4489, 0.4859], ["O", 0.7311, 0.0515, 0.7943], ["Be", 0.3911, 0.4756, 0.5483], ["O", 0.3897, 0.8629, 0.7154], ["O", 0.3753, 0.2286, 0.4209], ["Si", 0.7397, 0.3253, 0.6784], ["O", 0.9409, 0.8543, 0.5724], ["Be", 0.1105, 0.1916, 0.6284], ["Be", 0.2969, 0.0387, 0.7587], ["O", 0.214, 0.8636, 0.7697], ["O", 0.4097, 0.676, 0.3454], ["Be", 0.3131, 0.5766, 0.4855], ["O", 0.3158, 0.7303, 0.6268], ["O", 0.3832, 0.2227, 0.5247], ["Be", 0.8077, 0.0178, 0.3309], ["Be", 0.6079, 0.4121, 0.8359], ["O", 0.2093, 0.3105, 0.8455], ["O", 0.8602, 0.6654, 0.3575], ["Be", 0.442, 0.5084, 0.7323], ["O", 0.6675, 0.1935, 0.3183], ["O", 0.8, 0.4819, 0.7057], ["Be", 0.5978, 0.2173, 0.7716], ["O", 0.7011, 0.8368, 0.702], ["Be", 0.7931, 0.3884, 0.4184], ["O", 0.1705, 0.5394, 0.4629], ["O", 0.3812, 0.0972, 0.603], ["O", 0.1196, 0.149, 0.3689], ["Be", 0.4394, 0.9126, 0.5251], ["O", 0.7052, 0.2169, 0.7282], ["O", 0.5027, 0.0628, 0.5092], ["O", 0.9129, 0.0367, 0.4334], ["Be", 0.0747, 0.247, 0.3447], ["O", 0.1693, 0.1104, 0.5968], ["Be", 0.7229, 0.5522, 0.6809], ["O", 0.6765, 0.3681, 0.7931], ["Be", 0.3773, 0.6361, 0.6457], ["Be", 0.9038, 0.473, 0.252], ["O", 0.9318, 0.6227, 0.7929], ["O", 0.8728, 0.9218, 0.3394], ["O", 0.7281, 0.8313, 0.5038], ["Be", 0.858, 0.2897, 0.3245], ["Be", 0.4951, 0.5534, 0.435], ["Be", 0.5751, 0.7855, 0.496], ["O", 0.8596, 0.3268, 0.6421], ["O", 0.1892, 0.9539, 0.3962], ["O", 0.7625, 0.4692, 0.5506], ["Be", 0.3957, 0.7271, 0.4006], ["Be", 0.1692, 0.8273, 0.5126], ["O", 0.8279, 0.5294, 0.4483], ["O", 0.5766, 0.5407, 0.6913], ["O", 0.024, 0.2581, 0.6145], ["Be", 0.8768, 0.7107, 0.8266], ["O", 0.5805, 0.9463, 0.6416], ["Be", 0.2936, 0.9037, 0.3801], ["Be", 0.911, 0.5207, 0.5651], ["O", 0.4587, 0.6835, 0.4516], ["Be", 0.4293, 0.8649, 0.6609], ["O", 0.2856, 0.808, 0.5361], ["Be", 0.3327, 0.7121, 0.5643], ["O", 0.7743, 0.4603, 0.279], ["Be", 0.9787, 0.0229, 0.3804], ["O", 0.3472, 0.1872, 0.3277], ["Be", 0.6581, 0.3338, 0.3118], ["Be", 0.836, 0.9108, 0.5537], ["O", 0.4544, 0.0862, 0.7782], ["O", 0.1729, 0.2331, 0.4764], ["O", 0.9175, 0.814, 0.4426], ["O", 0.3166, 0.104, 0.694], ["O", 0.1143, 0.8642, 0.6462], ["Be", 0.7436, 0.5832, 0.8908], ["Si", 0.5739, 0.0407, 0.3492], ["O", 0.6922, 0.289, 0.4602], ["O", 0.4798, 0.621, 0.7822], ["Be", 0.9588, 0.3398, 0.5929], ["O", 0.8074, 0.6944, 0.6519], ["O", 0.5921, 0.2897, 0.6551], ["O", 0.444, 0.3255, 0.8397], ["Be", 0.7696, 0.1273, 0.7428], ["O", 0.2928, 0.7769, 0.4081], ["Be", 0.5924, 0.8398, 0.5953], ["Be", 0.1727, 0.6754, 0.4443], ["Be", 0.4585, 0.4988, 0.6432], ["Be", 0.963, 0.2678, 0.6711], ["Be", 0.0533, 0.7789, 0.7797], ["Be", 0.331, 0.5073, 0.3486], ["Be", 0.1122, 0.4559, 0.2899], ["O", 0.9973, 0.4485, 0.5507], ["Si", 0.8191, 0.6554, 0.4213], ["Si", 0.3353, 0.2754, 0.4738], ["O", 0.515, 0.8315, 0.5429], ["O", 0.9767, 0.8565, 0.7989], ["Be", 0.8361, 0.5208, 0.3348], ["Be", 0.4271, 0.1173, 0.5431], ["O", 0.2121, 0.6099, 0.2666], ["Be", 0.1199, 0.5295, 0.724], ["O", 0.2351, 0.6205, 0.7665], ["O", 0.8891, 0.7127, 0.8911], ["Be", 0.2257, 0.0266, 0.6374], ["O", 0.3315, 0.3541, 0.7491], ["Be", 0.0438, 0.4259, 0.4965], ["Si", 0.0027, 0.1579, 0.4781], ["Be", 0.8108, 0.4918, 0.7682], ["O", 0.5951, 0.0449, 0.4118], ["Be", 0.2044, 0.3622, 0.7074], ["O", 0.8635, 0.4118, 0.3653], ["O", 0.066, 0.3755, 0.7147], ["Be", 0.816, 0.984, 0.8189], ["O", 0.0882, 0.7349, 0.4664], ["Be", 0.5895, 0.543, 0.3573], ["Be", 0.4039, 0.9272, 0.7717], ["Si", 0.7323, 0.9632, 0.6632], ["O", 0.7632, 0.9288, 0.6036], ["O", 0.6551, 0.6156, 0.4197], ["Be", 0.5973, 0.1315, 0.4593], ["Be", 0.6081, 0.9084, 0.8119], ["Be", 0.6578, 0.7061, 0.6678], ["O", 0.1808, 0.4047, 0.3294], ["O", 0.014, 0.6085, 0.2244], ["O", 0.1519, 0.2105, 0.6855], ["O", 0.4259, 0.4655, 0.3788], ["O", 0.96, 0.2747, 0.4774], ["O", 0.5313, 0.6803, 0.6243], ["O", 0.6898, 0.5984, 0.8344], ["Be", 0.1989, 0.4373, 0.8641], ["O", 0.3262, 0.5706, 0.5459], ["Be", 0.6216, 0.6837, 0.8157], ["O", 0.6777, 0.4248, 0.8941], ["O", 0.3377, 0.5086, 0.6804], ["O", 0.8423, 0.1081, 0.693], ["O", 0.1127, 0.6484, 0.6957], ["O", 0.9999, 0.6488, 0.602], ["O", 0.9643, 0.0511, 0.5278], ["O", 0.9587, 0.3814, 0.2749], ["O", 0.3975, 0.3922, 0.5964], ["O", 0.3069, 0.5903, 0.8625], ["Be", 0.051, 0.2248, 0.8486], ["O", 0.6006, 0.4026, 0.3503], ["O", 0.9077, 0.1773, 0.3375], ["Be", 0.7397, 0.4196, 0.4964], ["O", 0.9707, 0.0755, 0.8298], ["O", 0.1531, 0.9582, 0.5064], ["O", 0.689, 0.8367, 0.8325], ["Be", 0.441, 0.314, 0.3676], ["O", 0.4482, 0.8376, 0.8109], ["Be", 0.4481, 0.1652, 0.6563], ["Be", 0.2386, 0.1099, 0.3758], ["Be", 0.2337, 0.7548, 0.7326], ["O", 0.4091, 0.9739, 0.3364], ["Be", 0.8016, 0.764, 0.3323], ["H", 0.2838, 0.6787, 0.2899], ["H", 0.1475, 0.6395, 0.2473], ["H", 0.991, 0.6776, 0.2132], ["H", 0.3847, 0.1273, 0.3174], ["H", 0.9683, 0.7259, 0.9115], ["H", 0.958, 0.3703, 0.8768], ["H", 0.4138, 0.3216, 0.8753], ["H", 0.6629, 0.3565, 0.9203]]}, "structure_after_r2scan": {"lattice_angstrom": [[10.97, 0.0, 0.0], [-5.485, 9.5, 0.0], [0.0, 0.0, 25.484]], "sites_fractional": [["W", 0.1824, 0.7463, 0.0669], ["S", 0.8483, 0.4132, 0.0053], ["S", 0.848, 0.4133, 0.1283], ["W", 0.348, 0.0795, 0.0669], ["S", 0.0163, 0.7469, 0.0055], ["S", 0.0151, 0.7487, 0.1273], ["W", 0.182, 0.2469, 0.0666], ["S", 0.8476, 0.9138, 0.0049], ["S", 0.8491, 0.9141, 0.1284], ["W", 0.3484, 0.5798, 0.0667], ["S", 0.0152, 0.2467, 0.0051], ["S", 0.0155, 0.2469, 0.1284], ["W", 0.515, 0.9133, 0.067], ["S", 0.1818, 0.5796, 0.005], ["S", 0.182, 0.5794, 0.1284], ["W", 0.515, 0.4133, 0.0669], ["S", 0.1824, 0.0807, 0.0048], ["S", 0.1812, 0.08, 0.1282], ["W", 0.6818, 0.7476, 0.0671], ["S", 0.3488, 0.4134, 0.005], ["S", 0.3484, 0.4133, 0.1284], ["W", 0.8485, 0.0803, 0.0668], ["S", 0.5151, 0.747, 0.0053], ["S", 0.5146, 0.7464, 0.1286], ["W", 0.6813, 0.2463, 0.0669], ["S", 0.3487, 0.9131, 0.0053], ["S", 0.3481, 0.9129, 0.1287], ["W", 0.8481, 0.5802, 0.0668], ["S", 0.5142, 0.2457, 0.0055], ["S", 0.5147, 0.2464, 0.1286], ["W", 0.015, 0.9146, 0.0661], ["S", 0.6814, 0.5817, 0.0058], ["S", 0.6818, 0.5803, 0.1286], ["W", 0.0153, 0.4134, 0.0668], ["S", 0.6814, 0.0797, 0.0053], ["S", 0.6819, 0.0801, 0.1286], ["Si", 0.3633, 0.652, 0.8064], ["Be", 0.0752, 0.9906, 0.5456], ["Be", 0.3051, 0.2722, 0.805], ["O", 0.6401, 0.6714, 0.3168], ["O", 0.6365, 0.9269, 0.3235], ["Be", 0.5631, 0.7559, 0.3237], ["Be", 0.3325, 0.2195, 0.5798], ["O", 0.2135, 0.1017, 0.7795], ["Be", 0.0593, 0.0055, 0.7993], ["Be", 0.1348, 0.7016, 0.6403], ["Be", 0.8454, 0.8852, 0.4611], ["Be", 0.2541, 0.1848, 0.7206], ["Si", 0.9562, 0.7573, 0.6175], ["Be", 0.094, 0.8681, 0.4451], ["O", 0.0284, 0.3383, 0.866], ["O", 0.4165, 0.4397, 0.4832], ["O", 0.7268, 0.0415, 0.7922], ["Be", 0.3892, 0.4653, 0.5458], ["O", 0.3926, 0.8493, 0.7148], ["O", 0.3742, 0.2191, 0.4178], ["Si", 0.7415, 0.32, 0.6784], ["O", 0.9399, 0.8441, 0.5706], ["Be", 0.1113, 0.1838, 0.6267], ["Be", 0.3007, 0.03, 0.7569], ["O", 0.217, 0.8543, 0.7682], ["O", 0.4077, 0.6667, 0.343], ["Be", 0.3119, 0.5672, 0.4829], ["O", 0.3148, 0.7208, 0.6249], ["O", 0.3822, 0.2135, 0.5219], ["Be", 0.8047, 0.0083, 0.3274], ["Be", 0.6107, 0.4033, 0.8371], ["O", 0.2099, 0.2977, 0.8446], ["O", 0.8561, 0.6552, 0.3544], ["Be", 0.4412, 0.4996, 0.7309], ["O", 0.6637, 0.1829, 0.3137], ["O", 0.7964, 0.4731, 0.7083], ["Be", 0.6031, 0.2069, 0.7735], ["O", 0.7013, 0.8285, 0.7001], ["Be", 0.7919, 0.3779, 0.4158], ["O", 0.1694, 0.5301, 0.4603], ["O", 0.3834, 0.09, 0.6006], ["O", 0.1166, 0.1385, 0.3654], ["Be", 0.4372, 0.9017, 0.5226], ["O", 0.7077, 0.2114, 0.7278], ["O", 0.5, 0.0514, 0.5059], ["O", 0.9118, 0.0281, 0.4311], ["Be", 0.0724, 0.2371, 0.3409], ["O", 0.1694, 0.1019, 0.5948], ["Be", 0.7237, 0.5462, 0.6819], ["O", 0.6866, 0.355, 0.7989], ["Be", 0.3753, 0.6257, 0.6438], ["Be", 0.9048, 0.4701, 0.2501], ["O", 0.9382, 0.6125, 0.7945], ["O", 0.8693, 0.9118, 0.3366], ["O", 0.7274, 0.8225, 0.5014], ["Be", 0.8566, 0.2808, 0.3207], ["Be", 0.4938, 0.5444, 0.4323], ["Be", 0.5741, 0.7758, 0.4937], ["O", 0.8634, 0.3246, 0.6422], ["O", 0.1878, 0.9446, 0.3936], ["O", 0.7619, 0.4629, 0.5475], ["Be", 0.3956, 0.7197, 0.3982], ["Be", 0.1663, 0.8161, 0.5103], ["O", 0.8245, 0.5195, 0.445], ["O", 0.5762, 0.5327, 0.6904], ["O", 0.0261, 0.253, 0.6136], ["Be", 0.8811, 0.7032, 0.8252], ["O", 0.5796, 0.9372, 0.6396], ["Be", 0.2924, 0.8947, 0.3774], ["Be", 0.9088, 0.5117, 0.563], ["O", 0.4575, 0.6746, 0.4491], ["Be", 0.4287, 0.855, 0.6594], ["O", 0.2831, 0.797, 0.5337], ["Be", 0.3298, 0.7013, 0.5621], ["O", 0.7713, 0.4505, 0.276], ["Be", 0.9755, 0.0129, 0.3778], ["O", 0.3442, 0.1773, 0.3242], ["Be", 0.6544, 0.323, 0.3079], ["Be", 0.8354, 0.9011, 0.5516], ["O", 0.4577, 0.076, 0.7773], ["O", 0.172, 0.2231, 0.4736], ["O", 0.9162, 0.8051, 0.4395], ["O", 0.32, 0.0969, 0.6919], ["O", 0.1154, 0.8559, 0.6443], ["Be", 0.7418, 0.5846, 0.8885], ["Si", 0.5711, 0.0311, 0.3454], ["O", 0.6919, 0.2791, 0.4581], ["O", 0.4799, 0.6126, 0.7805], ["Be", 0.9605, 0.3346, 0.5921], ["O", 0.8084, 0.6858, 0.6512], ["O", 0.5954, 0.284, 0.6536], ["O", 0.4465, 0.3165, 0.8381], ["Be", 0.7693, 0.1185, 0.7408], ["O", 0.2926, 0.7691, 0.4061], ["Be", 0.5909, 0.8298, 0.5931], ["Be", 0.1714, 0.6663, 0.4417], ["Be", 0.458, 0.4892, 0.6412], ["Be", 0.9632, 0.2606, 0.6701], ["Be", 0.0574, 0.7683, 0.7794], ["Be", 0.3285, 0.4977, 0.3458], ["Be", 0.1114, 0.4492, 0.2871], ["O", 0.9965, 0.4404, 0.5487], ["Si", 0.8169, 0.6465, 0.4183], ["Si", 0.3345, 0.2661, 0.4708], ["O", 0.5135, 0.8214, 0.5407], ["O", 0.9793, 0.8464, 0.7966], ["Be", 0.8292, 0.5084, 0.3324], ["Be", 0.427, 0.1085, 0.5402], ["O", 0.2123, 0.6052, 0.2659], ["Be", 0.1195, 0.5188, 0.7239], ["O", 0.2339, 0.6094, 0.7668], ["O", 0.8879, 0.7098, 0.8905], ["Be", 0.227, 0.0183, 0.6354], ["O", 0.3324, 0.3451, 0.7479], ["Be", 0.0433, 0.417, 0.4945], ["Si", 0.0017, 0.1486, 0.476], ["Be", 0.8147, 0.481, 0.7709], ["O", 0.5936, 0.0369, 0.408], ["Be", 0.2041, 0.352, 0.7062], ["O", 0.8593, 0.4, 0.3621], ["O", 0.0653, 0.3642, 0.715], ["Be", 0.8153, 0.9756, 0.8147], ["O", 0.0855, 0.7242, 0.4638], ["Be", 0.5871, 0.5337, 0.3538], ["Be", 0.4063, 0.9165, 0.7708], ["Si", 0.7315, 0.9541, 0.6609], ["O", 0.762, 0.9189, 0.6015], ["O", 0.6534, 0.6084, 0.4163], ["Be", 0.5959, 0.1215, 0.4563], ["Be", 0.6072, 0.8988, 0.8116], ["Be", 0.6571, 0.6973, 0.6659], ["O", 0.1786, 0.395, 0.3261], ["O", 0.0144, 0.615, 0.2274], ["O", 0.1528, 0.2008, 0.6839], ["O", 0.4235, 0.456, 0.3759], ["O", 0.9597, 0.2658, 0.4757], ["O", 0.5302, 0.6704, 0.6226], ["O", 0.6935, 0.5916, 0.8306], ["Be", 0.1987, 0.4252, 0.8616], ["O", 0.3239, 0.5599, 0.5434], ["Be", 0.6239, 0.6764, 0.8121], ["O", 0.6626, 0.4284, 0.9004], ["O", 0.3362, 0.4988, 0.6789], ["O", 0.8408, 0.0996, 0.6907], ["O", 0.1141, 0.6377, 0.6948], ["O", 0.9981, 0.6382, 0.6011], ["O", 0.9642, 0.0418, 0.5257], ["O", 0.9583, 0.3753, 0.2713], ["O", 0.3961, 0.3828, 0.5943], ["O", 0.3085, 0.5778, 0.862], ["Be", 0.051, 0.2173, 0.8419], ["O", 0.5979, 0.3928, 0.3467], ["O", 0.9057, 0.168, 0.3331], ["Be", 0.7386, 0.4111, 0.4936], ["O", 0.971, 0.0685, 0.8223], ["O", 0.1518, 0.9481, 0.5041], ["O", 0.6911, 0.8286, 0.8304], ["Be", 0.4385, 0.3042, 0.3643], ["O", 0.4475, 0.827, 0.8114], ["Be", 0.451, 0.1594, 0.6537], ["Be", 0.2356, 0.0996, 0.3727], ["Be", 0.2358, 0.7439, 0.7316], ["O", 0.4059, 0.9633, 0.333], ["Be", 0.7978, 0.7538, 0.3291], ["H", 0.2843, 0.6698, 0.2904], ["H", 0.1482, 0.6396, 0.2496], ["H", 0.9889, 0.6867, 0.2274], ["H", 0.3816, 0.1166, 0.3146], ["H", 0.9655, 0.7268, 0.9126], ["H", 0.9622, 0.3691, 0.8592], ["H", 0.416, 0.3088, 0.8739], ["H", 0.7004, 0.379, 0.9191]]}, "definitions": "The barrier for holes is the channel's valence edge less the insulator's, and that for electrons is the insulator's conduction edge less the channel's. By our own rule, the glass's valence edge passes over one filled level for every 20 anions, which in oxides usually puts it 0.2 to 0.7 eV under the highest, and with nitrogen can put it further. Its conduction edge passes over up to as many empty levels that are spread over fewer than ten atoms.", "run_times": ["r²SCAN and HSE06 on the channel in our DFT code, 2 runs (3 to 12 atoms): 22 to 28 s each on 16 vCPUs (AMD EPYC, Intel Xeon).", "melt, quench and vibrations of the glass with PET-MAD, 6 runs (145 atoms): 2,583 to 5,007 s each on 4 vCPUs (AMD EPYC).", "r²SCAN relaxation of the glass in our DFT code, 6 runs (145 atoms): 66 to 202 s each on 16 vCPUs (AMD EPYC).", "levels of the glass in our DFT code, once with HSE06 and twice with dielectric-dependent PBE0, 6 runs (145 atoms): 202 to 421 s each on 16 vCPUs (AMD EPYC, Intel Xeon).", "melt and quench of the film with PET-MAD, 16 runs (172 atoms): 2,074 to 4,682 s each on 4 vCPUs (AMD EPYC).", "relaxation of the sheet on the film with PET-MAD and D3, 16 runs (208 atoms): 339 to 946 s each on 4 vCPUs (AMD EPYC).", "r²SCAN+rVV10 relaxation of the stack in our DFT code, 16 runs (208 atoms): 47 to 109 s each on 16 vCPUs (AMD EPYC, Intel Xeon)."]}